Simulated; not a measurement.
{"formula": "LiGaGe", "space_group": "P6_3mc", "property": "surface energy and work function", "of": {"face": "(1 0 -1 0)", "terminations": ["2 Li, with GaGe at 1.20 Å beneath it as cut", "GaGe, with GaGe at 1.20 Å beneath it as cut"]}, "method": {"name": "r²SCAN on a slab", "program": "dft", "known_error": "In our r²SCAN tests, work functions were 0.2 eV too low on average and up to 0.7 (37 faces of 16 crystals), and five elements' mean surface energies within 21% of measurement; compounds' are untested."}, "notes": ["The surface stress is rough: in our test on one face of a metal, it went from 0.8 to 1.9 N/m with the mesh and the thickness.", "The cut breaks 10.6 Li–Ga (2.77 Å), 10.6 Li–Ge (2.71 Å) and 7.1 Ga–Ge (2.53 Å) bonds per nm², besides 10.6 Li–Ga (3.15 Å) and 10.6 Li–Ge (3.23 Å) contacts, for the two new faces together.", "The slab's two sides differ, so its energy and stress are their means, and any pair of numbers is in the order of the terminations.", "The slab is bare and stoichiometric. A learned potential (PET-OMat) chose its cut and starting positions, from which r²SCAN relaxed it, with its middle held. A reconstruction may have been missed, and no other thickness was tried.", "The remaining notes are on the crystal's structure and ground state.", "A real form can lie above another if it is made at high pressure or temperature. DFT can also misrank two forms, as r²SCAN puts rutile above anatase, and hcp Co above bcc."], "caution": "The crystal's structure or ground state is in some doubt; see the notes after the results.", "values": {"mean_surface_energy_J_per_m2": 0.9, "work_function_eV": [3.09, 5.02], "mean_tensile_surface_stress_averaged_over_directions_N_per_m": 0.9, "outer_atoms_move_out_from_slab_middle_A": [{"Li": {"least": -0.29, "greatest": -0.1}}, {"Ga": -0.35, "Ge": 0.12}]}, "structure": {"cell": {"a": 4.171, "c": 6.792}, "sites": [["Li", "2a", 0, 0, 0], ["Ga", "2b", "1/3", "2/3", 0.2009], ["Ge", "2b", "1/3", "2/3", 0.8164]], "relaxed_in": "r²SCAN", "starting_structure": "a measured one from the Crystallography Open Database", "slab": {"atoms": 24, "thickness_A": 14.4, "surface_cell": {"a": 4.17, "b": 6.79, "gamma": 90.0}}}, "ground_state": {"method": "r²SCAN", "program": "dft", "energy_above_hull_meV_per_atom": 9, "magnetic_order": "none"}, "notes_on_the_results": {"notes": ["Another cut of this face gives 0.75 J/m².", "The remaining notes are on the crystal's structure and ground state.", "The crystal lies 9 meV per atom above another structure of this formula, one built by analogy with a form of LiAlGe, in space group F-43m.", "The ground state's bands, in r²SCAN, touch or overlap only slightly, and that functional can close a real gap."]}, "run_times": {"this_property": ["The learned potential PET-OMat, first guess at the structure, which DFT may not use (6 atoms): 7 s on 4 vCPUs (Intel Xeon).", "The learned potential PET-OMat, screening and relaxations of candidate slabs, 3 runs (at most 112 atoms): from 72 s (1 face) to 4.3 min (12 faces) on 16 vCPUs (AMD EPYC), summing to 7.1 min.", "r²SCAN relaxation in a fixed cell, 2 runs (cell with vacuum): 16 s (12 atoms, 81 k-points, 5 steps) and 71 s (24 atoms, 54 k-points, 6 steps) on 4 vCPUs (AMD EPYC).", "r²SCAN relaxation in a fixed cell, 3 runs (cell with vacuum): from 41 s (24 atoms, 54 k-points, 6 steps) to 2.7 min (60 atoms, 25 k-points, 7 steps) on 16 vCPUs (AMD EPYC), summing to 4.3 min.", "r²SCAN single point, 5 runs: from 10 s (6 atoms, 1,690 k-points) to 97 s (6 atoms, 1,911 k-points) on 4 vCPUs, summing to 4.5 min.", "r²SCAN single point, 4 runs: from 32 s (24 atoms, 104 k-points, cell with vacuum) to 2.4 min (60 atoms, 49 k-points, cell with vacuum) on 16 vCPUs (AMD EPYC), summing to 4.5 min.", "Together these used 4.7 vCPU-hours.", "These runs were for 5 cuts of its faces together."]}}